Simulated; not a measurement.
{"formula": "Ag2CrO2", "space_group": "P-3m1", "property": "surface energy and work function", "of": {"face": "(0 1 -1 1)", "termination": "O, with Ag at 0.45 Å beneath it as cut"}, "method": {"name": "r²SCAN on a slab", "program": "dft", "known_error": "In our r²SCAN tests on four faces of Fe and Ni, work functions were 0.25 to 1.0 eV too low, and Fe's mean surface energy matched measurement; other magnets' are untested."}, "notes": ["The slab was started in the crystal's magnetic order, and no other was tried at the face.", "The surface stress is rough: in our test on one face of a metal, it went from 0.8 to 1.9 N/m with the mesh and the thickness.", "The moments are sizes, for each element's outermost atoms, however deep those lie. Each is within a sphere whose radius is about 0.4 of its atom's shortest bond, so a change in that bond at the face changes the value by that alone.", "The cut breaks 18.8 Ag–Ag (2.83 to 2.94 Å), 7.5 Cr–Cr (2.94 Å) and 7.5 Cr–O (1.97 Å) bonds per nm², for the two new faces together.", "The slab's atoms weren't shaken in DFT, so any distortion that orders the orbitals at the face may have been missed. In our tests with a U on six faces whose ions have a choice of orbitals, shaking lowered two surface energies, by 12 and 23%.", "The slab is bare and stoichiometric. A learned potential (PET-OMat) chose its cut and starting positions, from which r²SCAN relaxed it. A reconstruction may have been missed, and no other thickness was tried.", "The remaining notes are on the crystal's structure and ground state.", "Without a U, r²SCAN can turn an insulating oxide or halide with moments into a metal.", "r²SCAN can give a metal moments that are too large, or that the real one lacks, and can choose the wrong order."], "caution": "Some of these results are doubtful; see the notes after them.", "structure": {"cell": {"a": 2.942, "c": 8.687}, "sites": [["Ag", "2d", "1/3", "2/3", 0.3699], ["Cr", "1a", 0, 0, 0], ["O", "2d", "1/3", "2/3", 0.1143]], "relaxed_in": "r²SCAN", "starting_structure": "a calculated one from the Materials Cloud three-dimensional crystals database, as copied in the data set Massive Atomic Diversity", "slab": {"atoms": 25, "thickness_A": 12.2, "surface_cell": {"a": 2.94, "b": 9.17, "gamma": 99.2}}}, "values": {"surface_energy_J_per_m2": 1.02, "work_function_eV": 4.52, "tensile_surface_stress_averaged_over_directions_N_per_m": 0.4, "outer_atoms_move_out_from_slab_middle_A": {"O": -0.04}, "moment_within_spheres_of_topmost_atoms_μB": {"Cr": 2.15}, "their_moment_within_spheres_in_the_crystal_μB": {"Cr": 2.3}}, "ground_state": {"method": "r²SCAN", "program": "dft", "energy_above_hull_meV_per_atom": 8, "magnetic_order": "ferromagnetic"}, "notes_on_the_results": {"notes": ["In r²SCAN+U (U = 1 eV on Cr) the crystal is a metal. Here it's relaxed and cut without the U, which our slabs keep only for closed shells, or for magnets with a clear gap. The slab's d or f electrons may still have settled in other orbitals than the crystal's, which isn't checked directly."]}, "run_times": {"this_property": ["The learned potential PET-OMat, first guess at the structure, which DFT may not use (5 atoms): 7 s on 4 vCPUs (AMD EPYC).", "The learned potential PET-OMat, screening and relaxations of candidate slabs, 3 runs (at most 96 atoms): from 22 s (1 face) to 2.9 min (14 faces) on 16 vCPUs, summing to 3.8 min.", "r²SCAN relaxation in a fixed cell, 3 runs (spin-polarised, cell with vacuum): from 13 s (10 atoms, 169 k-points, 4 steps) to 66 s (25 atoms, 52 k-points, 5 steps) on 16 vCPUs (AMD EPYC), summing to 1.9 min.", "r²SCAN single point, 6 runs (spin-polarised): from 13 s (10 atoms, 361 k-points, cell with vacuum) to 2.1 min (5 atoms, 3,458 k-points) on 16 vCPUs, summing to 4.8 min.", "Together these used 2.8 vCPU-hours.", "These runs were for 3 cuts of its faces together."]}}